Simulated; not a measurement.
{"material": "amorphous SiO₂/largely crystalline HfO₂ with an oxide layer of 50% Gd and 50% Tm", "family": "dipole layers between amorphous silica and largely crystalline hafnia", "design": {"dopant": "Tm", "codopant": "Gd", "share": 50}, "added_cations_1e14_per_cm2": {"Gd": 3.63, "Tm": 3.63}, "method": "Learned potentials made this structure. NEP89 quenched the two films, and PET-MAD relaxed them, and then, with every mass set to 25 u, melted the middle of the stack at 5000 K, held it at 3200 K for 4.5 ps, cooled it to 1400 K in 9 ps and then to 100 K, and relaxed it. r²SCAN in VASP at 420 eV (PAW, Γ point, dipole correction) then relaxed it for up to 12 steps, towards 0.12 eV/Å. Atoms tagged 0 stayed where the potentials put them, and those tagged 2 moved as one body. A threshold shift is the vacuum step of a blank, which is the same stack with a layer of HfO₂, less this stack's. The learned potential is poor for open 4f shells, so it melted Y in place of Gd, and only the DFT relaxation tells the two apart. There Gd is trivalent, with its 4f electrons held in the core, so their levels are left out of the gap. The learned potential is poor for open 4f shells, so it melted Lu in place of Tm, and only the DFT relaxation tells the two apart. There Tm is trivalent, with its 4f electrons held in the core, so their levels are left out of the gap. Our DFT code has no PAW file of Eu, Gd or Yb with 4f in the core, so VASP calculated these cells. The undoped ones are our DFT code's.", "check_against_measurements": "This method missed its check: for six elements, differences between mean shifts were 0.32 V off, where 0.25 was allowed and predicting no change gives 0.44. That supports a large change's direction, and not its size. The other quantities are unchecked. Measured with Gd alone, in other stacks: about −0.35 V from a cap of unknown dose, though +0.11 V without the gate's silicon overlayer (Caraveo-Frescas et al., Applied Physics Letters, 2012). No measured shift was compared for Tm.", "limits": "There is no silicon channel, gate metal or fixed charge, and the layer was put at the interface by hand. The potentials have no explicit long-range electrostatics. PET-MAD's energies favour large dipoles more than r²SCAN's do, so it probably exaggerates differences between layers. The slab's free faces can set its gap. The melt's height is fixed by an assumed volume for each oxide, which the added thickness mostly repeats.", "note": "This is one small glass. Its step scatters from glass to glass by 0.6 to 1.2 V, depending on the layer, so only the mean of many is a prediction. A state's shares are of its weight inside VASP's PAW spheres, and another division would give other shares.", "caution": "Some of these results are doubtful; see the notes after them.", "zero_of_the_shifts": "The blank only adds HfO₂ to HfO₂, which should shift nothing, yet its vacuum step lies 0.26 ± 0.05 V from that of the stack with no layer, for an unknown cause. So the zero of these shifts is unsure by about that much, and those from the blank were mostly more negative than the measured ones.", "threshold_shift_of_all_cells_V": {"mean": -0.281, "standard_error": 0.082, "cells": 128, "mean_from_the_stack_with_no_layer": -0.016}, "r2SCAN": {"vacuum_step_hafnia_less_silica_eV": -2.98, "slab_gap_eV": 3.528, "highest_filled_state_shares": {"O": 0.98, "Si": 0.0, "Hf": 0.0, "Gd": 0.02, "Tm": 0.0}, "lowest_empty_state_shares": {"O": 0.14, "Si": 0.0, "Hf": 0.85, "Gd": 0.0, "Tm": 0.01}, "threshold_shift_V": 1.362, "largest_force_left_eV_per_angstrom": 0.353, "dopants": {"Gd": {"effective_coordination_number": 4.86, "oxygen_bond_angstrom": 2.287, "share_of_its_oxygens_on_Si": 0.63, "share_of_its_oxygens_on_Hf": 0.47}, "Tm": {"effective_coordination_number": 4.76, "oxygen_bond_angstrom": 2.178, "share_of_its_oxygens_on_Si": 0.62, "share_of_its_oxygens_on_Hf": 0.57}}, "Si_O_Si_bridges": 38, "oxygens_on_one_Si": 20, "O_O_bonds": 0}, "structure_from_the_learned_potentials": {"cell_angstrom": [10.5, 10.5, 29.0], "elements": "O O O O Si O Si O O O O O Si O O Si Si Si O Si Si O O O Si O Si O O Si O O O Si O O O O O Si Si O O Si O O O O O Si Si O O O O O O Si Si O Si O O O Si Si O O Si O O Si O O Hf Hf O O O O O O O O O Hf Hf O Hf O Hf Hf Hf Hf O O Hf O Hf O O O O O O O O Hf Hf O Hf Hf Hf O O O Hf O O O O O O Hf O Hf O O O O O O Hf Hf O O O Hf O O O O Hf Hf O O Gd O O Gd O Tm O O Gd O Tm O O Gd Tm Tm O O", "tags": "10110000110111101011100100001110110111110001000101110100000011100101001011211212112221121211122221221211121222221122222121121111121221211112221211111111111111111111", "positions_angstrom": [[4.119, 8.954, 9.462], [8.443, 6.073, 7.704], [8.823, 6.086, 12.94], [5.232, 6.677, 10.173], [9.724, 2.888, 8.185], [2.887, 0.908, 7.889], [4.263, 3.494, 6.857], [10.034, 6.24, 5.694], [0.785, 9.221, 9.964], [7.175, 2.088, 11.518], [4.219, 4.968, 6.19], [2.727, 6.883, 10.458], [3.418, 1.819, 9.131], [6.1, 2.786, 13.954], [4.547, 3.15, 11.867], [7.697, 0.242, 5.715], [8.8, 2.222, 11.104], [8.454, 5.959, 6.07], [6.623, 1.533, 16.477], [3.716, 10.056, 12.925], [6.135, 3.034, 12.37], [3.634, 6.554, 8.052], [2.22, 6.694, 5.888], [9.469, 0.128, 18.25], [1.938, 1.7, 6.803], [7.77, 4.581, 5.48], [6.352, 8.117, 5.974], [4.83, 7.526, 5.83], [8.135, 5.708, 10.286], [10.388, 10.287, 15.267], [4.9, 10.082, 11.809], [3.028, 2.708, 6.101], [8.895, 8.782, 8.87], [9.285, 5.745, 9.144], [8.655, 2.882, 6.997], [9.049, 2.112, 9.471], [6.655, 4.615, 12.103], [3.956, 0.533, 14.319], [2.303, 2.108, 10.226], [6.311, 7.43, 16.767], [7.491, 9.409, 8.358], [9.236, 10.458, 5.271], [0.541, 7.594, 7.788], [1.281, 6.377, 11.101], [6.641, 9.567, 5.242], [3.904, 3.24, 8.449], [10.012, 4.357, 8.82], [6.64, 9.799, 9.697], [6.643, 8.289, 7.557], [3.974, 7.33, 9.453], [8.243, 5.115, 11.812], [1.849, 4.901, 11.684], [7.672, 0.173, 7.349], [6.842, 8.993, 16.663], [0.144, 10.117, 7.556], [0.609, 8.67, 5.387], [5.844, 3.1, 6.686], [0.024, 8.908, 8.636], [0.727, 7.261, 6.188], [7.322, 1.73, 5.162], [2.679, 1.33, 15.126], [9.788, 1.151, 11.768], [2.37, 0.296, 12.419], [1.306, 0.767, 5.631], [0.179, 10.134, 5.926], [5.11, 10.056, 10.165], [0.671, 2.4, 7.604], [0.871, 7.431, 12.275], [3.73, 6.478, 6.454], [7.495, 7.1, 5.428], [4.716, 1.034, 9.681], [7.357, 3.101, 6.069], [2.934, 3.562, 19.509], [4.781, 0.07, 18.26], [7.455, 7.081, 23.41], [0.861, 3.508, 19.523], [5.284, 7.082, 18.057], [8.603, 1.831, 23.837], [0.055, 6.405, 10.012], [8.929, 3.582, 22.024], [7.358, 1.758, 19.135], [10.189, 8.796, 20.207], [3.353, 5.327, 23.835], [0.955, 3.578, 21.832], [0.916, 8.83, 23.79], [0.498, 0.14, 19.597], [8.451, 1.906, 17.226], [8.604, 8.829, 23.838], [3.722, 1.918, 18.549], [6.204, 3.583, 21.825], [3.75, 8.626, 18.482], [3.77, 7.069, 14.862], [0.881, 7.191, 19.683], [7.456, 3.581, 23.411], [3.359, 8.834, 23.834], [6.163, 8.832, 23.779], [4.795, 8.833, 22.304], [9.88, 3.31, 18.039], [10.047, 8.831, 22.315], [3.358, 1.831, 23.833], [5.103, 3.499, 18.107], [3.674, 3.581, 22.016], [7.474, 8.957, 19.353], [5.095, 5.256, 20.108], [1.567, 4.8, 17.918], [3.679, 7.082, 22.024], [1.469, 0.305, 15.472], [4.794, 1.833, 22.304], [7.458, 0.08, 23.411], [0.914, 1.832, 23.792], [10.046, 1.832, 22.316], [2.208, 3.58, 23.414], [6.286, 0.04, 19.741], [3.611, 1.728, 16.448], [8.928, 7.084, 22.019], [6.158, 5.332, 23.782], [2.208, 7.081, 23.415], [6.205, 7.08, 21.823], [0.957, 7.084, 21.83], [4.982, 1.779, 20.198], [3.678, 0.084, 22.017], [3.779, 5.092, 16.418], [1.91, 9.206, 19.012], [2.213, 0.08, 23.416], [10.012, 7.087, 18.231], [6.419, 3.56, 19.709], [7.74, 3.878, 16.762], [10.269, 1.902, 20.275], [10.028, 5.43, 15.809], [0.911, 5.335, 23.783], [1.81, 6.69, 15.058], [8.601, 5.334, 23.834], [4.792, 5.33, 22.306], [3.637, 5.146, 18.422], [6.162, 1.834, 23.778], [4.953, 8.878, 20.168], [0.084, 5.326, 20.154], [9.136, 5.164, 17.527], [10.275, 9.534, 13.832], [8.931, 0.081, 22.025], [0.957, 0.08, 21.835], [6.206, 0.08, 21.825], [8.853, 8.703, 17.806], [10.042, 5.334, 22.31], [1.798, 1.468, 18.743], [3.957, 8.694, 16.489], [1.63, 4.668, 15.739], [3.712, 8.582, 13.563], [7.709, 6.826, 17.402], [4.358, 5.411, 11.608], [2.18, 2.695, 14.411], [6.657, 6.871, 19.74], [4.08, 5.604, 13.667], [5.8, 6.73, 15.453], [10.286, 7.193, 14.156], [2.827, 6.871, 19.121], [2.389, 2.832, 12.099], [9.975, 8.951, 16.16], [7.722, 5.002, 19.39], [5.755, 3.689, 15.819], [0.506, 9.955, 11.844], [5.288, 10.481, 16.085], [9.136, 3.732, 11.687], [9.456, 1.048, 15.701]]}, "structure_after_r2SCAN": {"cell_angstrom": [10.5, 10.5, 29.0], "elements": "O O O O Si O Si O O O O O Si O O Si Si Si O Si Si O O O Si O Si O O Si O O O Si O O O O O Si Si O O Si O O O O O Si Si O O O O O O Si Si O Si O O O Si Si O O Si O O Si O O Hf Hf O O O O O O O O O Hf Hf O Hf O Hf Hf Hf Hf O O Hf O Hf O O O O O O O O Hf Hf O Hf Hf Hf O O O Hf O O O O O O Hf O Hf O O O O O O Hf Hf O O O Hf O O O O Hf Hf O O Gd O O Gd O Tm O O Gd O Tm O O Gd Tm Tm O O", "tags": "10110000110111101011100100001110110111110001000101110100000011100101001011211212112221121211122221221211121222221122222121121111121221211112221211111111111111111111", "positions_angstrom": [[4.114, 8.936, 9.428], [8.443, 6.073, 7.704], [8.719, 6.01, 12.921], [5.22, 6.66, 10.184], [9.724, 2.888, 8.185], [2.887, 0.908, 7.889], [4.263, 3.494, 6.857], [10.034, 6.24, 5.694], [0.847, 9.173, 9.934], [7.208, 1.983, 11.496], [4.219, 4.968, 6.19], [2.71, 6.85, 10.438], [3.444, 1.803, 9.114], [6.124, 2.61, 13.915], [4.524, 3.005, 11.848], [7.697, 0.242, 5.715], [8.828, 2.185, 11.088], [8.454, 5.959, 6.07], [6.813, 1.103, 16.465], [3.727, 9.848, 12.843], [6.114, 2.892, 12.325], [3.634, 6.554, 8.052], [2.22, 6.694, 5.888], [9.551, -0.128, 18.146], [1.938, 1.7, 6.803], [7.77, 4.581, 5.48], [6.352, 8.117, 5.974], [4.83, 7.526, 5.83], [8.087, 5.649, 10.261], [10.442, 10.119, 15.187], [4.928, 9.963, 11.767], [3.028, 2.708, 6.101], [8.899, 8.795, 8.895], [9.255, 5.728, 9.132], [8.655, 2.882, 6.997], [9.063, 2.088, 9.465], [6.613, 4.487, 12.071], [4.008, 0.305, 14.225], [2.319, 2.063, 10.207], [6.395, 7.168, 16.648], [7.491, 9.409, 8.358], [9.236, 10.458, 5.271], [0.541, 7.594, 7.788], [1.26, 6.344, 11.058], [6.641, 9.567, 5.242], [3.904, 3.24, 8.449], [10.012, 4.357, 8.82], [6.65, 9.783, 9.699], [6.643, 8.289, 7.557], [3.968, 7.317, 9.446], [8.178, 5.043, 11.773], [1.826, 4.861, 11.652], [7.672, 0.173, 7.349], [6.95, 8.701, 16.469], [0.144, 10.117, 7.556], [0.609, 8.67, 5.387], [5.844, 3.1, 6.686], [0.024, 8.908, 8.636], [0.727, 7.261, 6.188], [7.322, 1.73, 5.162], [2.74, 1.093, 15.024], [9.899, 1.193, 11.771], [2.369, 0.09, 12.384], [1.306, 0.767, 5.631], [0.179, 10.134, 5.926], [5.114, 10.02, 10.128], [0.671, 2.4, 7.604], [0.841, 7.374, 12.249], [3.73, 6.478, 6.454], [7.495, 7.1, 5.428], [4.728, 1.012, 9.682], [7.357, 3.101, 6.069], [3.012, 3.306, 19.353], [4.861, -0.193, 18.125], [7.568, 6.814, 23.243], [0.956, 3.249, 19.403], [5.364, 6.854, 17.938], [8.716, 1.564, 23.671], [0.009, 6.398, 10.008], [9.042, 3.315, 21.858], [7.453, 1.537, 19.07], [10.305, 8.527, 20.07], [3.466, 5.06, 23.668], [1.068, 3.311, 21.665], [1.029, 8.563, 23.624], [0.596, -0.127, 19.44], [8.543, 1.685, 17.141], [8.717, 8.562, 23.671], [3.817, 1.679, 18.392], [6.317, 3.316, 21.658], [3.836, 8.387, 18.359], [3.776, 6.871, 14.795], [0.97, 6.924, 19.51], [7.568, 3.314, 23.244], [3.472, 8.567, 23.667], [6.276, 8.565, 23.612], [4.908, 8.566, 22.138], [10.005, 3.093, 17.923], [10.16, 8.564, 22.149], [3.471, 1.564, 23.667], [5.163, 3.296, 17.92], [3.787, 3.314, 21.85], [7.543, 8.745, 19.196], [5.176, 5.003, 19.975], [1.632, 4.644, 17.868], [3.792, 6.814, 21.858], [1.542, 0.048, 15.348], [4.907, 1.566, 22.138], [7.571, -0.188, 23.244], [1.027, 1.565, 23.626], [10.159, 1.565, 22.15], [2.321, 3.312, 23.248], [6.379, -0.188, 19.575], [3.639, 1.445, 16.361], [9.04, 6.817, 21.853], [6.271, 5.065, 23.615], [2.321, 6.814, 23.249], [6.318, 6.812, 21.656], [1.07, 6.817, 21.664], [5.068, 1.538, 20.041], [3.791, -0.183, 21.851], [3.784, 5.0, 16.346], [1.965, 8.916, 18.8], [2.326, -0.187, 23.25], [10.068, 6.852, 18.101], [6.481, 3.321, 19.526], [7.775, 3.635, 16.723], [10.372, 1.633, 20.129], [10.048, 5.212, 15.743], [1.024, 5.068, 23.616], [1.843, 6.475, 14.901], [8.714, 5.067, 23.668], [4.905, 5.063, 22.14], [3.699, 4.922, 18.339], [6.275, 1.567, 23.611], [5.038, 8.631, 20.029], [0.151, 5.065, 20.022], [9.201, 4.918, 17.468], [10.172, 9.419, 13.758], [9.044, -0.186, 21.858], [1.07, -0.187, 21.669], [6.319, -0.187, 21.658], [8.914, 8.466, 17.662], [10.155, 5.067, 22.144], [1.922, 1.191, 18.658], [4.086, 8.393, 16.358], [1.638, 4.456, 15.652], [3.753, 8.349, 13.452], [7.776, 6.569, 17.329], [4.328, 5.311, 11.554], [2.222, 2.476, 14.359], [6.762, 6.639, 19.588], [4.171, 5.331, 13.695], [5.913, 6.365, 15.369], [10.231, 7.068, 14.111], [2.941, 6.644, 19.051], [2.303, 2.752, 12.072], [10.092, 8.763, 16.081], [7.798, 4.751, 19.298], [5.796, 3.914, 15.559], [0.46, 9.864, 11.805], [5.398, 10.249, 15.936], [9.114, 3.697, 11.675], [9.582, 0.908, 15.643]]}, "notes_on_the_results": {"known_limit": "Where our DFT code holds a lanthanide's 4f shell in the core, it uses pslibrary's PAW files with an added f projector. That projector was set by agreement with VASP, so a repeat in VASP isn't wholly independent. "}, "run_times": ["melt and quench of 2 cells with the learned potential PET-MAD, 64 runs (164 atoms): 3,252 to 5,712 s each on 4 vCPUs (AMD EPYC, Intel Xeon).", "r²SCAN relaxation in VASP, 128 runs (164 atoms): 1,380 to 11,804 s each on 16 vCPUs (AMD EPYC, Intel Xeon).", "HSE06 single point in VASP, 4 runs (164 atoms): 1,364 to 2,276 s each on 16 vCPUs (AMD EPYC)."]}